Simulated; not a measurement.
{"formula": "Sc2HfS5", "space_group": "Cmcm", "property": "lattice thermal conductivity", "of": {"temperature_K": 600}, "method": {"name": "the phonons' Boltzmann equation with three-phonon, four-phonon and isotope scattering, and wave-like tunnelling between branches, on forces from r²SCAN", "program": "The DFT code, phono3py 4.13 and FourPhonon 1.3, with our own scripts for the force constants", "known_error": "In our tests near 300 K, some in PBEsol, crystals that were too anharmonic for this method or had imaginary modes came out at 0.3 to 4 times the measured value."}, "notes": ["The crystal is taken as perfectly ordered, and any mixing of its elements on one kind of site, as in a solid solution, would usually lower the conductivity, and greatly if their masses differ widely.", "An element's sites are numbered in the order in which the structure lists them.", "Wavevectors q are in the reciprocal axes of the conventional cell.", "The values leave out spin–orbit coupling.", "The remaining notes are on the crystal's structure and ground state.", "The gap in r²SCAN is typically 20 to 30% too narrow, by our tests."], "caution": "Some of these results are doubtful; see the notes after them.", "values": {"conductivity_W_per_m_K": null}, "structure": {"cell": {"a": 5.012, "b": 12.272, "c": 12.311}, "sites": [["Sc", "8f", 0, 0.1458, 0.0545], ["Hf", "4c", 0, 0.7997, 0.25], ["S", "4c", 0, 0.2482, 0.25], ["S", "8f", 0, 0.0474, 0.6216], ["S", "8f", 0, 0.3186, 0.5742]], "relaxed_in": "r²SCAN", "starting_structure": "a calculated one from the Alexandria database"}, "ground_state": {"method": "r²SCAN", "program": "dft", "energy_above_hull_meV_per_atom": 76, "magnetic_order": "none"}, "notes_on_the_results": {"notes": ["The conductivity isn't settled, since at 600 K the calculated widths of its phonons are on average 22.6% of their frequencies, counting none as over 100%, and we trust this perturbation theory only up to 8%. Without four-phonon scattering, whose calculated rates are unsure once they are so high, the mean width would be 8.3%. The fitted force constants give no imaginary phonon.", "The solution itself came to 0.64 W/(m K), as a mean over directions. That and the figures below may be far off, and count as no values. In our tests, crystals that were too anharmonic mostly came out at 0.4 to 0.9 times their measured conductivities, but CuI at 4 times. The force constants were fitted to the forces in 86 randomly displaced supercells, with Born charges found by perturbation theory with r²SCAN.", "By direction, the solution came to 0.83 W/(m K) along a, 0.46 along b and 0.62 along c.", "The heat capacity is 1.70 MJ/(m³ K). In displacements as large as classical thermal motion's, the cubic forces are 25% of the harmonic ones. The strongest bonds set that figure, which says little of a loosely held atom. Over all the modes, most of which carry little heat, the phonons' widths are on average 22.6% of their frequencies, and would be 8.3% without four-phonon scattering. Four-phonon collisions make 36% of the scattering of those that carry the heat.", "Half of the heat is carried by phonons below 126 cm⁻¹, and nine tenths below 281, in a spectrum that reaches 444. Half is carried by free paths of over 0.76 nm, in modes that hold 4.8% of the heat capacity. Half is carried by phonons that are faster than 2.1 km/s, and half by those that live longer than 0.35 ps. These medians follow whichever modes still carry the heat, so more scattering can raise them.", "By frequency, in steps of 50 cm⁻¹ from zero, the shares of the heat are 26, 12, 20, 20, 7, 6 and 5%, with 3% above 350. By branch, counted from the lowest at each wavevector, the first 6 carry 9, 14, 2, 3, 3 and 3%, and the other 42 together 66%.", "These are the 8 modes with the largest shares of the heat on this mesh of 450 wavevectors, each with its number of equivalent wavevectors, its frequency, speed and lifetime, and their joint share: branch 1 at q = (0, 1/5, 0), ×2, 11 cm⁻¹, 2.0 km/s, 32 ps, 3.8%; branch 2 at q = (0, 1/5, 1/5), ×4, 22 cm⁻¹, 2.8 km/s, 9.0 ps, 3.6%; branch 2 at q = (0, 0, 1/5), ×2, 16 cm⁻¹, 2.9 km/s, 14 ps, 3.4%; branch 1 at q = (1/9, 0, 0), ×2, 16 cm⁻¹, 2.2 km/s, 11 ps, 2.4%; branch 2 at q = (0, 1/5, 2/5), ×4, 34 cm⁻¹, 2.7 km/s, 4.2 ps, 1.4%; branch 2 at q = (0, 0, 2/5), ×2, 31 cm⁻¹, 2.6 km/s, 7.2 ps, 1.1%; branch 12 at q = (1/9, 4/5, 1/5), ×8, 112 cm⁻¹, 4.4 km/s, 0.55 ps, 0.9%; branch 4 at q = (1/9, 1/5, 0), ×4, 47 cm⁻¹, 4.4 km/s, 0.66 ps, 0.8%. The modes nearest Γ also stand for the longer waves that the mesh misses, so their shares, and those of the lowest frequencies, depend on the mesh. The four-phonon rates are sampled at random, so the lifetime and share of a mode that is scattered mostly that way can be far off.", "It would be 72% higher without four-phonon scattering, the same with one isotope of each element, and the same by relaxation times. Tunnelling between modes gives 59% of it, or 0.38 W/(m K), which is left out of the shares of the heat above. Our own correction for the longest sound waves, which phono3py's mesh samples poorly, gives 3% of the conductivity. In grains of 100 nm, whose walls scatter every phonon, it is 0.62 W/(m K), or 97% as much. That includes 0.38 W/(m K) of tunnelling, which was calculated again with the walls' scattering added to the modes' widths. Of the heat in those grains, tunnelling aside, half is carried below 133 cm⁻¹ and nine tenths below 284, and the lowest three branches carry 21%. With tunnelling, the conductivity within such a grain is 0.82 W/(m K) along a, 0.44 along b and 0.60 along c. Tunnelling isn't calculated again for the mean values without four-phonon scattering and with one isotope of each element, but is held at 0.38 W/(m K).", "By the fitted force constants, the lowest optical mode at Γ is 32 cm⁻¹, moving the atoms mostly along a, with 100% of its kinetic energy on S (100% on S2); and the lowest mode of the waves that double the cell, at q = (1/2, 1/2, 0), is 17 cm⁻¹, moving the atoms mostly along a, with 99% of its kinetic energy on S (97% on S2). Under 40 cm⁻¹ the fit can be off by tens of cm⁻¹, and can hide a weak instability. A mode can be low because its atoms are heavy, so these shares needn't show which atom is held most loosely.", "At 600 K its phonons are strongly damped. Heat then also shifts their frequencies, which is left out, and can change the value by a third or more.", "A separate calculation of its harmonic spectrum, by frozen waves, found no imaginary mode at its own wavevectors."]}, "run_times": {"this_property": ["Drawing of randomly displaced supercells: 1 s on 4 vCPUs (AMD EPYC).", "r²SCAN single point, 90 runs: from 8 s (48 atoms, 2×2×2 k-mesh) to 52 s (80 atoms, 2×2×2 k-mesh) on 16 vCPUs, summing to 35 min.", "r²SCAN DFPT permittivity and Born charges with their ground state (16 atoms, 48 k-points, further k-points of its own for the field's response): 81 s on 16 vCPUs (Intel Xeon).", "phono3py and FourPhonon, phonon Boltzmann transport with three-phonon scattering and randomly sampled four-phonon processes, after a fit of force constants to given forces (16 atoms, 450 three-phonon q-points): 2.2 min on 16 vCPUs (AMD EPYC).", "Together these used 10 vCPU-hours."]}}